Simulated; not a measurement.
{"formula": "SrSi0.125Ge0.875O3", "space_group": "C2/c", "property": "random alloy", "of": {"alloy": "SrSi1-xGexO3", "x": 0.875}, "method": {"name": "r²SCAN on a special quasirandom cell of 120 atoms, at 0 K and without the entropy of mixing; the gap is HSE06's without spin–orbit coupling, self-consistent on one k-point, plus what a dense mesh adds in the end members, and with degenerate band edges averaged", "program": "The DFT code, and icet 4.0 for the arrangement", "known_error": "In our tests on crystals other than halides to which it gave 4 to 6 eV, HSE06 missed 14 measured band gaps by 0.4 eV on average, nearly always too narrow, and 28 edges of absorption by as much, either way."}, "notes": ["In our tests two codes' mixing energies differed by up to 1.3 meV per atom, which here would be 0.06 eV in the interaction parameter.", "The cell holds only 3 Si atoms, so it is a rough stand-in for a random alloy, above all for the bowing.", "The distances are means over each shared site's 4 nearest atoms.", "Si could take 2 kinds of site, and which it prefers wasn't sought.", "Coordinates of k are in the reciprocal axes of the conventional cell."], "structure": {"cell": {"a": 12.535, "b": 7.258, "c": 11.217, "beta": 111.37}, "sites": [["Sr", "4c", 0.25, 0.25, 0], ["Sr", "8f", 0.0859, 0.2433, 0.4993], [{"Si": 0.125, "Ge": 0.875}, "4e", 0, 0.8418, 0.25], [{"Si": 0.125, "Ge": 0.875}, "8f", 0.1288, 0.4532, 0.2463], ["O", "4e", 0, 0.3529, 0.25], ["O", "8f", 0.0501, 0.0617, 0.8978], ["O", "8f", 0.1148, 0.3024, 0.7486], ["O", "8f", 0.1254, 0.4068, 0.0963], ["O", "8f", 0.227, 0.404, 0.3932]], "relaxed_in": "r²SCAN", "starting_structure": "one between the relaxed SrSiO3 and SrGeO3, both begun in the structure of SrSiO3, which is a measured one from the Crystallography Open Database"}, "values": {"band_gap_eV": 5.35, "band_gap_with_spin_orbit_eV": 5.35, "gap_type": "indirect", "valence_top_at": "near k = (0.09, 0, 0.31)", "conduction_bottom_at": "Γ", "least_direct_gap_eV": 5.47, "bowing_at_this_x_eV": 0.73, "end_members_gaps_in_this_structure_eV": {"SrSiO3": 6.42, "SrGeO3": 5.29}, "mixing_energy_meV_per_atom": 1.3, "interaction_parameter_eV_per_shared_site": 0.061, "formation_energy_eV_per_atom": -2.61, "density_g_per_cm3": 4.25, "volume_Å3_per_atom": 15.84, "volume_above_vegards_law_percent": 0.0, "mean_nearest_neighbour_distances_Å": {"Si–O": 1.64, "Ge–O": 1.76}}, "ground_state": {"method": "r²SCAN", "program": "dft", "energy_above_hull_meV_per_atom": 5}, "notes_on_the_results": {"notes": ["Among measured and predicted phases the hull is of SrGeO3 (P-1) and SrSiO3 (C2/c), and lies 4 meV per atom below the end members in this structure, from which the mixing energy is taken.", "The structure is the supercell's average, in SrSiO3's symmetry, and the atoms lie up to 0.14 Å from its sites. A learned potential took the relaxation's first steps, and DFT finished it.", "The formation energy is relative to fcc Sr (ferromagnetic in r²SCAN, unlike the real metal; the moments lower that metal by about 8 meV per Sr atom), diamond Ge, diamond Si and O₂ molecules."]}, "run_times": {"this_property": ["r²SCAN single point, 2 runs (30 atoms): 17 s (24 k-points, spin-polarised) and 32 s (96 k-points) on 4 vCPUs (Intel Xeon).", "r²SCAN relaxation (30 atoms, 24 k-points, 5 steps): 20 s on 4 vCPUs (Intel Xeon 6975P-C).", "r²SCAN single point with band energies, 3 runs (30 atoms, 24 k-points): from 9 s (bands at 11 k-points) to 36 s (bands at 52 k-points) on 4 vCPUs, summing to 58 s.", "The learned potential PET-MAD, first guess at the structure, which DFT may not use (30 atoms): 10 s on 4 vCPUs (Intel Xeon).", "r²SCAN single point, 2 runs (30 atoms): 6 s (24 k-points, spin-polarised) and 13 s (75 k-points) on 16 vCPUs.", "r²SCAN single point, 2 runs (30 atoms, 32 k-points): 23 to 29 s each on 4 vCPUs (Intel Xeon).", "r²SCAN relaxation, 2 runs (4 steps): 12 s (30 atoms, 24 k-points) and 2.5 min (120 atoms, 2×2×2 k-mesh) on 16 vCPUs (Intel Xeon).", "r²SCAN single point with band energies, 4 runs: from 5 s (30 atoms, 24 k-points, bands at 11 k-points) to 43 s (120 atoms, 1 k-point, bands at 2 k-points) on 16 vCPUs, summing to 1.7 min.", "r²SCAN single point with band energies, 2 runs (30 atoms, 4 k-points, bands at 2 k-points): 10 to 13 s each on 4 vCPUs (Intel Xeon).", "The learned potential PET-MAD, relaxations of the shaken end members, with the choice of their supercell (120 atoms): 78 s on 4 vCPUs (Intel Xeon).", "HSE06 single point with band energies, 4 runs (30 atoms, bands at 2 k-points): from 22 s to 48 s (both of those: 4 k-points) on 16 vCPUs, summing to 2.1 min.", "icet and the learned potential PET-MAD, search for a special quasirandom structure, and its relaxation to start DFT from (120 atoms): 58 s on 4 vCPUs (Intel Xeon).", "r²SCAN+SOC single point with band energies, 2 runs (30 atoms, 4 k-points, bands at 2 k-points): 7 to 12 s each on 16 vCPUs.", "HSE06 single point with unfolded bands (120 atoms, 1 k-point, bands at 2 k-points): 33 min on 16 vCPUs (Intel Xeon).", "Together these used 11 vCPU-hours.", "Its runs, timed or not, include those on its pure end members."]}}